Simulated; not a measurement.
{"formula": "Ag2O3", "space_group": "Fdd2", "property": "point defect", "of": {"defect": "O vacancy", "site": ["O", "16b", 0.0173, 0.3323, 0.1199]}, "method": {"name": "HSE06 supercell at one k-point, with the atoms held where r²SCAN left them after a search in PBEsol, and corrected for its size", "program": "VASP 6.6.1, with our DFT code for the band gap and the permittivities, and pydefect 0.10.1 for the correction", "known_error": "Seven anion vacancies' levels were 0.5 eV from measured ones on average."}, "notes": ["Only the nearest neighbours are listed, so longer bonds may be left out.", "The remaining notes are on the crystal's structure and ground state.", "In our tests on oxides and fluorides of Cu or Ag that is beyond divalent, the gap in r²SCAN was typically 45 to 65% narrower than HSE06's, which may itself be too wide."], "caution": "Some of these results are doubtful; see the notes after them.", "values": {"host_band_gap_eV": 1.75, "stable_charges": null, "transition_levels": [{"charges": "+2/+1", "above_valence_band_eV": 0.72, "below_conduction_band_eV": 1.03}]}, "structure": {"cell": {"a": 10.495, "b": 12.902, "c": 3.695}, "sites": [["Ag", "16b", 0.1175, 0.2035, 0], ["O", "8a", 0, 0, 0.0864], ["O", "16b", 0.0173, 0.3323, 0.1199]], "relaxed_in": "r²SCAN", "starting_structure": "a measured one from the Crystallography Open Database"}, "ground_state": {"method": "r²SCAN", "program": "our DFT code", "energy_above_hull_meV_per_atom": 86, "magnetic_order": "none"}, "notes_on_the_results": {"notes": ["Charges from +2 to −2 were calculated, in a supercell of 80 atoms whose images lie 10.5 Å apart. There, at one mean-value k-point, away from Γ, VASP relaxed 13 defect structures with PBEsol, and then, with r²SCAN, the best at each charge that the defect held. A relaxation stops, often at its first step in the second functional, once it is predicted to gain under 4 meV more in the first or 8 meV in the second, and that gain is counted. One that runs out of steps may have up to 50 meV left. The size correction (after Kumagai and Oba) uses a static permittivity of 9.2 to 15.6 by axis. Of two sites it is on the one that is lowest at a charge of +2, by 0.41 eV in PBEsol. Its other charges were started only there, and on another site its levels may differ.", "VASP then ran HSE06 on five of the defect's structures and on the perfect cell, with the atoms held. Those are the states that were stable in r²SCAN or might become so, and the hybrid hasn't tested any other charge. The valence-band top is the perfect cell's highest level, moved by r²SCAN's step from its k-point to the true top, and the gap of 1.8 eV is HSE06's by our DFT code.", "A charge of −1 isn't counted, since its last carriers are probably the band's own, which only so small a cell holds near the defect.", "As the Fermi level rises through the gap, the defect's charge seems to go from +2 to +1, then −1. (+2/+1) lies 0.72 eV above the valence-band top and 1.03 eV below the conduction-band bottom. (+1/−1) isn't settled: at a charge of 0, a further electron may well be held like the one before it, but this method can't show by how much. The charge of −1 may not be stable at all, since the state at a charge of 0 may lie lower.", "Counting from the valence-band top, the study from r²SCAN's energies, in the same gap, has (+2/+1) at 0.90 eV; (+1/0) not settled.", "At a charge of +2, one Ag atom nearby moves 1.0 Å, and then has 4 O at 1.99 to 2.05 Å, while one other Ag atom moves 0.7 Å. At a charge of +1, with one unpaired electron and 40% of the atoms' spin on one Ag, one Ag atom nearby moves 1.0 Å, and then has 4 O at 1.98 to 2.05 Å, while one other Ag atom moves 1.0 Å. At a charge of −1, with one unpaired electron and 56% of the atoms' spin on three Ag and two O, its 3 nearest Ag (at first 2.02 to 2.05 Å away) move by up to 0.3 Å outwards and 0.2 Å inwards.", "At a charge of +1, HSE06 leaves a force of 0.8 eV/Å, net of any in the perfect cell, on an atom, so that state might gain up to some tenths of an eV by relaxing. At a charge of −1 a carrier has a wide orbital, which in so small a cell gains up to 0.13 eV too much by exchange with itself, so it may be bound that much less.", "These further numbers aren't settled. By HSE06's own states, at +2, +1, 0, −1 and −2, (+1/−1) lies 0.08 eV below the conduction-band bottom, and (+1/0) lies 0.14 eV inside the conduction band. The energy of so spread an electron depends on the cell. At its one k-point, the perfect crystal's lowest empty level lies 0.09 eV above the conduction-band bottom, and the electron gains up to 0.13 eV by exchange with itself."]}, "run_times": {"this_property": ["Our DFT code, r²SCAN single point (10 atoms, 81 k-points): 11 s on 4 vCPUs (AMD EPYC).", "Our DFT code, HSE06 single point with band energies (10 atoms, 192 k-points, bands at 5 k-points): 1.9 min on 16 vCPUs (AMD EPYC).", "Our DFT code, r²SCAN single point with band energies (10 atoms, 192 k-points, bands at 4 k-points): 13 s on 4 vCPUs (AMD EPYC).", "Our DFT code, r²SCAN DFPT Γ-point phonons, permittivity and Born charges with their ground state (10 atoms, 192 k-points, further k-points of its own for the field's response): 2.8 min on 4 vCPUs (Intel Xeon Platinum 8488C).", "pydefect, finite-size charge corrections, 18 runs: 2 to 3 s each on 4 vCPUs, summing to 41 s.", "Its runs, timed or not, include those on the perfect crystal, and the semilocal search for the defect's structures."]}}